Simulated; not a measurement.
{"formula": "Ba8SbP4", "space_group": "C2/m", "property": "magnetic ground state among collinear orders", "method": {"name": "r²SCAN+rVV10", "program": "dft", "known_error": "On metals with no moment on V to Ni or in an f shell in our tests, it told rightly whether a magnet has a net moment or is an antiferromagnet in 4 of 7, gave moments to 7 of 18 that have no magnetic order, and made weak magnets' moments several times too large. Its competing phases and elements may have used any of our builds. Put on one zero, their energies agreed within 0.13 meV per atom in nine of ten, but about one magnetic run in fifty ended in another state."}, "notes": ["The moments are spins alone, and a site's is that within a sphere whose radius is about 0.4 of its atom's shortest bond.", "A label such as Ba1 counts that element's sites, in the structure's order.", "The values leave out spin–orbit coupling."], "caution": "Some of these results are doubtful; see the notes after them.", "structure": {"cell": {"a": 16.268, "b": 9.307, "c": 11.24, "beta": 133.54}, "sites": [["Ba", "4i", 0.0037, 0, 0.3154], ["Ba", "4i", 0.4739, 0, 0.2814], ["Ba", "8j", 0.2318, 0.2281, 0.2929], ["Sb", "2a", 0, 0, 0], ["P", "4h", 0, 0.2604, 0.5], ["P", "4i", 0.277, 0, 0.5512]], "relaxed_in": "r²SCAN+rVV10", "starting_structure": "a calculated one from the Alexandria database"}, "values": {"magnetic_order": "antiferromagnetic", "kind_of_order_is_decided_in_this_method": true, "net_moment_μB_per_formula_unit": 0.0, "site_moments_μB": {"Ba1": [0.01, -0.01], "Ba2": [0.01, -0.01]}, "list_of_orders": [{"order": "the ground state's order (spins opposed in all of the Ba1–Ba1 pairs at 4.23 Å, all of the Ba2–Ba2 pairs at 4.37 Å, none of the Ba1–Ba2 pairs at 6.30 Å and all at 6.33 Å)", "energy_meV_per_magnetic_atom": -4.2}, {"order": "spins opposed in none of the Ba1–Ba1 pairs at 4.23 Å, none of the Ba2–Ba2 pairs at 4.37 Å, all of the Ba1–Ba2 pairs at 6.30 Å and none at 6.33 Å", "energy_meV_per_magnetic_atom": -3.2}, {"order": "spins opposed in all of the Ba2–Ba2 pairs at 4.37 Å", "energy_meV_per_magnetic_atom": -1.1}, {"order": "parallel spins", "energy_meV_per_magnetic_atom": 0}]}, "ground_state": {"method": "r²SCAN+rVV10", "program": "dft", "energy_above_hull_meV_per_atom": 110}, "notes_on_the_results": {"notes": ["By their coarse meshes of k-points, the list's energies can be several meV off.", "Spins are opposed in all of the Ba1–Ba1 pairs at 4.23 Å and in all of the Ba2–Ba2 pairs at 4.37 Å. Each spin is spread over several atoms or lies between them. The spin density's absolute value adds up to 0.89 μB per formula unit, and the moments within atomic spheres, without their signs, to 0.06. The state that counts as parallel spins has a net moment of 0.94 μB per formula unit. DFT often gives a metal weak moments that the real one lacks, so this one's may not be real.", "This is the lowest state found from 17 collinear starts. The list's distances and energies, per magnetic atom, are from rougher runs with fewer k-points, on the structure relaxed from parallel spins. With the full k-points, and relaxed only where that promised a gain, this state lies 4.1 meV per magnetic atom below parallel spins. Relaxing this order promised next to no gain, so its structure is the one to which the parallel start relaxed. Most of the moment lies outside the spheres of the atoms that count as magnetic, so these energies aren't couplings between those atoms' spins. The list leaves out the starts that lost their opposed spins, or that were compared only on other k-points, and some higher states. The atoms that count as magnetic here are half of the Ba.", "The ground state's bands, in r²SCAN+rVV10, touch or overlap only slightly, and that functional can close a real gap."]}}